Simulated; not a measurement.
{"formula": "Bi2CdS4", "space_group": "C2/m", "property": "relaxed structure and ground state", "method": {"name": "optB88-vdW", "program": "VASP 6.6.1", "in_general": "The crystal is relaxed with density functional theory in VASP, a plane-wave PAW code, using optB88-vdW, a nonlocal van der Waals functional, with spin. DFT starts from a learned potential's guess (PET-MAD or PET-OMat) where that lies near the starting structure, and from the starting structure too where the guess goes far. A few collinear magnetic orders are tried wherever a moment survives, and the relaxation keeps the starting symmetry unless such an order lowers it. All this is at 0 K, for perfectly ordered crystals, without zero-point energy, spin–orbit coupling or a Hubbard U. VASP gives the energies, forces and stresses, and our own optimiser moves the atoms and the cell, with the stress corrected for the finite cutoff.", "caveats": ["Spin–orbit coupling, which is left out, may narrow or close this gap. In our tests on 266 insulators with bismuth, pooled over methods from PBE and r²SCAN to hybrids and G₀W₀, it took 0.45 eV off the gap in the median, and up to 1.7."]}, "values": {"volume_Å3_per_atom": 25.03, "density_g_per_cm3": 6.24, "formation_energy_eV_per_atom": -0.503, "band_gap_eV": 1.3, "least_direct_gap_eV": 1.43, "magnetic_order": "none"}, "structure": {"cell": {"a": 13.225, "b": 4.024, "c": 14.712, "beta": 116.47}, "sites": [["Bi", "4i", 0.216, 0, 0.3682], ["Bi", "4i", 0.348, 0, 0.1417], ["Cd", "2a", 0, 0, 0], ["Cd", "2c", 0, 0, 0.5], ["S", "4i", 0.0049, 0, 0.176], ["S", "4i", 0.1733, 0, 0.6817], ["S", "4i", 0.3335, 0, 0.9552], ["S", "4i", 0.3922, 0, 0.5586]], "relaxed_in": "optB88-vdW", "starting_structure": "a calculated one from the Open Quantum Materials Database", "before_relaxation": {"space_group": "C2/m", "cell": {"a": 13.383, "b": 4.022, "c": 14.665, "beta": 116.51}, "sites": [["Bi", "4i", 0.2178, 0, 0.3686], ["Bi", "4i", 0.3482, 0, 0.1395], ["Cd", "2a", 0, 0, 0], ["Cd", "2c", 0, 0, 0.5], ["S", "4i", 0.0026, 0, 0.1753], ["S", "4i", 0.1722, 0, 0.6798], ["S", "4i", 0.332, 0, 0.9537], ["S", "4i", 0.389, 0, 0.5576]]}}, "notes_on_the_results": {"notes": ["Relaxed Bi₂CdS₄: space group C2/m, 14 atoms in the primitive cell, 25.03 Å³ per atom, 6.24 g/cm³", "Neighbours: Bi1 has 6 S at 2.73 to 2.96 Å [BiS₆ octahedron, angles 86 to 98°]. Bi2 has 7 S (5 at 2.66 to 2.96 and 2 at 3.40 Å). Cd1 and Cd2 have 6 S at 2.56 to 2.84 Å [CdS₆ octahedron, uneven bonds, angles 84 to 96°]. S1 has 1 Cd at 2.56 Å and 3 Bi (2 at 2.77 and 1 at 2.96 Å). S2 has 1 Cd at 2.63 Å and 4 Bi (2 at 2.77 and 2 at 3.40 Å). S3 and S4 have 3 Bi at 2.66 to 2.96 Å and 2 Cd at 2.81 to 2.84 Å. The shortest Bi–Cd distance is 3.93 Å.", "Formation energy: −0.503 eV per atom, from rhombohedral Bi (space group R-3m), hcp Cd (space group P6_3/mmc) and orthorhombic S₈ (space group Fddd).", "Magnetism: no moments survive from a start with parallel spins.", "Band gap (optB88-vdW): 1.30 eV, indirect, from a point near k = (0, 0.32, 0) to a point near k = (0.71, 0, 0.01). The least direct gap is 1.43 eV, at a point near k = (0.67, 0, 0). Spin–orbit coupling, which is left out, may narrow or close this gap. In our tests on 266 insulators with bismuth, pooled over methods from PBE and r²SCAN to hybrids and G₀W₀, it took 0.45 eV off the gap in the median, and up to 1.7. Here k is in the reciprocal axes of the conventional cell."]}, "run_times": {"this_calculation": ["The learned potential PET-MAD, first guess at the structure, which DFT may not use (14 atoms): 14 s on 4 vCPUs (AMD EPYC).", "VASP, optB88-vdW single point, 2 runs (14 atoms): 66 s (25 k-points, spin-polarised, light settings) and 2.5 min (80 k-points) on 16 vCPUs (Intel Xeon).", "The learned potential PET-OMat, finite-difference Hessian to precondition DFT's relaxation (14 atoms): 9 s on 4 vCPUs (AMD EPYC).", "VASP, optB88-vdW relaxation (14 atoms, 25 k-points, 5 steps): 5.1 min on 16 vCPUs (Intel Xeon).", "VASP, optB88-vdW single point with band energies (14 atoms, 36 k-points, bands at 127 k-points): 5.4 min on 16 vCPUs (Intel Xeon).", "Together these used 3.8 vCPU-hours."]}}